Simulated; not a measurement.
{"subject": "A step of wet etching: the Si–Ge bond of Si(GeH₃)(OH)₂–GeH₃, attacked in water by ClO⁻, as an oxidant, with 3 further water molecules", "context": "The cluster is a free molecule that stands for one site of SiGe, with no lattice to hold it. The etchant is met in alkaline hypochlorite. Clusters and etchants are crossed systematically, so this needn't be a workable etch, and one step's rate isn't a film's etch rate.", "cluster_smiles": "O[Si:1](O)([GeH3])[GeH3:2]", "etchant_smiles": "[O-:3][Cl:4]", "numbered_atoms": "1 is the centre, 2 leaves it, and 3 or an atom like it attacks, and parts from 4. Protons on N, O, S and halogens are free to move, so the names are of the starting forms.", "total_charge": -1, "method": {"search": "A learned potential (OrbMol-v2), with a correction for the solvent that we fitted to DFT, searched at random for the complexes, intermediates and saddles, with protons passing directly or by way of the other molecules. It kept only paths on which the named etchant breaks the named bond, though a water may bind the centre too, and which leave the cluster's other bonds whole. So an attack by another of the molecules, on another bond or on a capping group may be faster. Most of that search ran on a quicker network that we taught to copy the potential, which then refined the lowest. All structures are closed shells, so no path by way of radicals, or of the solid's own electrons and holes, was searched.", "structures_and_vibrations": "B3LYP-D4 in PySCF, in a C-PCM continuum of water with SMD's radii (but at least 2 Å for metals), then converged the lowest candidates, followed each saddle downhill to both its ends by relaxations in short steps, and gave the vibrations, by differences of its forces. Its basis is def2-SVP on H to F, and def2-TZVP on heavier atoms without the main groups' f functions, with diffuse functions on N, chalcogens and halogens. Every structure, vibration and energy here is from DFT or beyond. ", "energies": "Final energies are single points by PySCF, in the def2-TZVPD basis with density fitting, in SMD's continuum of water at 25 °C, with SMD18's radii for Br and I and at least 2 Å for each metal. Elements past Kr have def2's scalar-relativistic core potentials, and there is no other relativity, no spin–orbit coupling and no counterpoise correction. The second continuum is C-PCM, with 1.2 times the van der Waals radii (1.32 Å for H, and at least 2.4 Å for metals) and no surface tensions. The values in a vacuum are on the same structures. There most ions with two or more negative charges don't bind their last electrons, which only the basis holds in. CCSD(T) is a composite estimate of its basis limit in a vacuum, with ωB97M-V's solvation energy added: Hartree–Fock in quadruple zeta, MP2's correlation extrapolated from triple and quadruple zeta (both by PySCF), and Psi4's DLPNO-CCSD(T) less its local MP2 in triple zeta, with its normal cut-offs, but for a tight one on pairs and looser ones on triples. The bases are jun-cc-pV(n+d)Z for H, B to F and Al to Cl, cc-pwCVnZ for the d block, and aug-cc-pwCVnZ less its highest diffuse shell for the heavier p block, with core potentials from Cu on. The d block's outer cores and the heavier p block's d shells are correlated, and other cores are frozen. On 14 small reactions of ours, the local approximation was 0.014 eV (0.6% of their mean size) from canonical CCSD(T) on average, and at most 0.04 eV (3%), and bound every complex a little too weakly.", "charges_and_bond_orders": "Charges, Wiberg's bond orders (both in intrinsic atomic orbitals) and frontier levels are ωB97M-V's in SMD. Atoms are numbered by their lines in that point's own structure, and angles are in degrees.", "free_energies": "A free energy adds to each method's energy the zero-point and thermal terms of a rigid rotor and harmonic oscillator, with Grimme's free-rotor entropy for soft modes, at 1 mol/L. Each state is the lowest arrangement that was found for it, with no symmetry number or entropy of conformers, so values are for one bond. Changes of conformer and of hydrogen bonds, the moves of protons away from an intermediate's centre or within the reactants' and products' complexes, and a metal's uptake of water are all taken to be fast.", "barriers_and_rates": "The barrier is the largest rise in free energy along the path, from the separate reactants, their complex, or any intermediate that is reached before that rise's top. B3LYP-D4, with estimated thermal terms, judges which minima off the path are so reached. But where such a minimum seemed deep enough to raise the barrier, and its way in lay within about 30 kJ/mol of that top, ωB97M-V at 25 °C settles it for all methods. Every method's barrier is along the path that is lowest by ωB97M-V, which needn't be its own lowest. Rates are Eyring's, with no tunnelling or recrossing. The continuum is that of pure water at 25 °C at every temperature, which is a rough stand-in for a hot or concentrated bath, and its own entropy is counted in the energy. Bringing molecules together costs a gas's entropy here, so a barrier from the separate reactants probably grows too fast with temperature, by roughly 15 kJ/mol in 100 K, and these rates give no reliable activation energy."}, "known_errors": "These calculations missed their check against measurements, in every method. On 31 measured rates of molecules in water, ωB97M-V's barriers are 13 kJ/mol (17%) off on average, which is over a hundredfold in rate. It orders 49 of 53 clearly different pairs of molecules' rates rightly, but its differences are about as far off as the measured ones are large. Against 19 etch rates of Si, Ge and their compounds, each taken as one site's barrier, it's 27 kJ/mol (30%) off, and orders only 16 of 21 clear pairs rightly, so it doesn't predict selectivities. Its 22 activation energies are 30 kJ/mol (51%) too low on average. No molecule tested an oxidation, fluoride's attack on Si, or any bond of Si or Ge but Si–O, and nothing tested HfO₂, ZrO₂, a low-k film or any III–V compound but AlN. For bonds of Ge, ωB97M-V rightly makes SiGe slower than Si in TMAH, but with a barrier 40 kJ/mol (46%) too high. That of Ge in H₂O₂ is 57 (83%) too high, which wrongly makes it slower than Si there, though it really etches far faster. The products' complex is the lowest oxidised form that was found, which may lie further steps beyond the last saddle. The search sought only the transfer of the oxidant's O, and not of its Cl, which may be much faster. In our own tests, three new searches in place of the one, with an earlier and less thorough way of following them up, moved 102 barriers by 4 kJ/mol (6%) on average, 13 of them by over 10, and by at most 26. Converging and vibrating the structures again in a triple-zeta basis on every atom moved 21 smaller cases' barriers by 1.2 kJ/mol (1.4%) on average, and by at most 4. The forces leave out the grid's response. Adding it, on a finer grid, moved 34 structures' free energies by 0.3 kJ/mol on average (0.4% of a typical barrier), and by at most 3.", "separate_reactants": {"about": "The zero of every level is the cluster alone at 1 mol/L, and the etchant together with its waters at 1 mol/L, each in the continuum.", "cluster": {"centre": "Si2", "centre's_charge": 1.14, "centre's_neighbours": [{"atoms": "Si2–Ge5", "group": "GeH₃, which leaves", "length_ang": 2.399, "bond_order": 0.91, "charge": 0.15}, {"atoms": "Si2–O1", "group": "OH", "length_ang": 1.664, "bond_order": 0.75, "charge": -0.91, "hydrogen_bonds_accepted": 0, "angle_from_the_leaving_atom": 110}, {"atoms": "Si2–O3", "group": "OH", "length_ang": 1.664, "bond_order": 0.75, "charge": -0.91, "hydrogen_bonds_accepted": 0, "angle_from_the_leaving_atom": 110}, {"atoms": "Si2–Ge4", "group": "GeH₃", "length_ang": 2.386, "bond_order": 0.94, "charge": 0.19, "angle_from_the_leaving_atom": 115}], "highest_filled_eV": -9.09, "lowest_empty_eV": 0.843}, "etchant_with_its_waters": {"molecules": "OCl⁻ + 3 H₂O", "highest_filled_eV": -9.177, "imaginary_modes_counted_as_real_per_cm": ["35i"]}}, "mechanism": "oxidation in several steps", "lowest_path_found": [{"point": "the reactants' complex", "molecules": "Ge₂SiH₈O₂ + OCl⁻ + 3 H₂O", "free_energy_at_25_C_kJ_per_mol": {"ωB97M-V": 15.8, "PBE0-D3(BJ)": 10.7, "r²SCAN-D4": 6.7, "LC-ωPBE-D3(BJ)": 17.9, "ωB97M-V in C-PCM": 10.9}, "energy_without_thermal_terms_by_ωB97M-V_kJ_per_mol": -58.8, "centre": "Si2", "centre's_charge": 1.14, "centre's_neighbours": [{"atoms": "Si2–Ge5", "group": "GeH₃, which leaves", "length_ang": 2.405, "bond_order": 0.89, "charge": 0.11}, {"atoms": "Si2–O1", "group": "OH", "length_ang": 1.657, "bond_order": 0.77, "charge": -0.93, "hydrogen_bonds_accepted": 0, "angle_from_the_leaving_atom": 109}, {"atoms": "Si2–O3", "group": "OH", "length_ang": 1.655, "bond_order": 0.76, "charge": -0.92, "hydrogen_bonds_accepted": 1, "angle_from_the_leaving_atom": 109}, {"atoms": "Si2–Ge4", "group": "GeH₃", "length_ang": 2.388, "bond_order": 0.94, "charge": 0.19, "angle_from_the_leaving_atom": 113}]}, {"point": "saddle 1", "what": "Between the two ends of its descents, Si2–O6 forms.", "unstable_mode_per_cm": "25i", "that_mode_mostly_changes": ["Si2–O6"], "free_energy_at_25_C_kJ_per_mol": {"ωB97M-V": 39.1, "PBE0-D3(BJ)": 45.0, "r²SCAN-D4": 37.3, "LC-ωPBE-D3(BJ)": 47.3, "ωB97M-V in C-PCM": 35.1}, "energy_without_thermal_terms_by_ωB97M-V_kJ_per_mol": -35.4, "centre": "Si2", "centre's_charge": 1.16, "centre's_neighbours": [{"atoms": "Si2–Ge5", "group": "GeH₃, which leaves", "length_ang": 2.397, "bond_order": 0.91, "charge": 0.17}, {"atoms": "Si2–O1", "group": "OH", "length_ang": 1.698, "bond_order": 0.67, "charge": -0.93, "hydrogen_bonds_accepted": 0, "angle_from_the_leaving_atom": 96}, {"atoms": "Si2–O3", "group": "OH", "length_ang": 1.655, "bond_order": 0.76, "charge": -0.92, "hydrogen_bonds_accepted": 0, "angle_from_the_leaving_atom": 118}, {"atoms": "Si2–Ge4", "group": "GeH₃", "length_ang": 2.399, "bond_order": 0.89, "charge": 0.14, "angle_from_the_leaving_atom": 118}, {"atoms": "Si2–O6", "group": "O(Cl)", "length_ang": 2.561, "bond_order": 0.13, "charge": -0.74, "hydrogen_bonds_accepted": 2, "angle_from_the_leaving_atom": 81}]}, {"point": "intermediate 1", "what": "an adduct", "molecules": "Ge₂SiH₈O₃Cl⁻ + 3 H₂O", "free_energy_at_25_C_kJ_per_mol": {"ωB97M-V": 26.7, "PBE0-D3(BJ)": 33.1, "r²SCAN-D4": 20.6, "LC-ωPBE-D3(BJ)": 39.1, "ωB97M-V in C-PCM": 25.1}, "energy_without_thermal_terms_by_ωB97M-V_kJ_per_mol": -46.4, "centre": "Si2", "centre's_charge": 1.19, "centre's_neighbours": [{"atoms": "Si2–Ge5", "group": "GeH₃, which leaves", "length_ang": 2.433, "bond_order": 0.83, "charge": 0.12}, {"atoms": "Si2–O1", "group": "OH", "length_ang": 1.758, "bond_order": 0.59, "charge": -0.95, "hydrogen_bonds_accepted": 0, "angle_from_the_leaving_atom": 91}, {"atoms": "Si2–O3", "group": "OH", "length_ang": 1.7, "bond_order": 0.68, "charge": -0.87, "hydrogen_bonds_accepted": 1, "angle_from_the_leaving_atom": 120}, {"atoms": "Si2–Ge4", "group": "GeH₃", "length_ang": 2.408, "bond_order": 0.88, "charge": 0.13, "angle_from_the_leaving_atom": 122}, {"atoms": "Si2–O6", "group": "O(Cl)", "length_ang": 1.885, "bond_order": 0.43, "charge": -0.69, "hydrogen_bonds_accepted": 2, "angle_from_the_leaving_atom": 82}]}, {"point": "saddle 2", "what": "Between the two ends of its descents, Ge5–O6 forms, Si2–Ge5 breaks and O6–Cl7 breaks.", "unstable_mode_per_cm": "212i", "that_mode_mostly_changes": ["O6–Cl7", "Ge5–O6", "Si2–O6"], "free_energy_at_25_C_kJ_per_mol": {"ωB97M-V": 40.0, "PBE0-D3(BJ)": 39.2, "r²SCAN-D4": 17.0, "LC-ωPBE-D3(BJ)": 59.4, "ωB97M-V in C-PCM": 38.5}, "energy_without_thermal_terms_by_ωB97M-V_kJ_per_mol": -34.3, "centre": "Si2", "centre's_charge": 1.24, "centre's_neighbours": [{"atoms": "Si2–Ge5", "group": "GeH₃, which leaves", "length_ang": 2.471, "bond_order": 0.75, "charge": 0.12}, {"atoms": "Si2–O1", "group": "OH", "length_ang": 1.743, "bond_order": 0.57, "charge": -0.94, "hydrogen_bonds_accepted": 0, "angle_from_the_leaving_atom": 90}, {"atoms": "Si2–O3", "group": "OH", "length_ang": 1.685, "bond_order": 0.71, "charge": -0.91, "hydrogen_bonds_accepted": 0, "angle_from_the_leaving_atom": 122}, {"atoms": "Si2–Ge4", "group": "GeH₃", "length_ang": 2.409, "bond_order": 0.87, "charge": 0.1, "angle_from_the_leaving_atom": 120}, {"atoms": "Si2–O6", "group": "O(Cl)", "length_ang": 1.851, "bond_order": 0.47, "charge": -0.66, "hydrogen_bonds_accepted": 2, "angle_from_the_leaving_atom": 77}], "other_changing_bonds": [{"atoms": "Ge5–O6", "length_ang": 2.743, "bond_order": 0.09}, {"atoms": "O6–Cl7", "length_ang": 1.826, "bond_order": 0.87}]}, {"point": "the products' complex", "molecules": "Ge₂SiH₈O₃ + Cl⁻ + 3 H₂O", "free_energy_at_25_C_kJ_per_mol": {"ωB97M-V": -438.3, "PBE0-D3(BJ)": -421.0, "r²SCAN-D4": -433.7, "LC-ωPBE-D3(BJ)": -429.1, "ωB97M-V in C-PCM": -447.8}, "energy_without_thermal_terms_by_ωB97M-V_kJ_per_mol": -525.0, "centre": "Si2", "centre's_charge": 1.53, "centre's_neighbours": [{"atoms": "Si2–Ge5", "group": "GeH₃(O), which leaves", "length_ang": 3.185, "bond_order": 0, "charge": 0.82}, {"atoms": "Si2–O1", "group": "OH", "length_ang": 1.642, "bond_order": 0.78, "charge": -0.94, "hydrogen_bonds_accepted": 0}, {"atoms": "Si2–O3", "group": "OH", "length_ang": 1.644, "bond_order": 0.78, "charge": -0.92, "hydrogen_bonds_accepted": 0}, {"atoms": "Si2–Ge4", "group": "GeH₃", "length_ang": 2.379, "bond_order": 0.9, "charge": 0.15}, {"atoms": "Si2–O6", "group": "O(Ge)", "length_ang": 1.649, "bond_order": 0.72, "charge": -0.97, "hydrogen_bonds_accepted": 1}]}], "barrier": {"at_25_C_kJ_per_mol": {"ωB97M-V": 40.0, "PBE0-D3(BJ)": 45.0, "r²SCAN-D4": 37.3, "LC-ωPBE-D3(BJ)": 59.4, "ωB97M-V in C-PCM": 38.5}, "range_over_the_methods_kJ_per_mol": 22.1, "that_range_as_percent_of_ωB97M-V's_barrier": 55, "by_ωB97M-V_it_runs": "from the separate reactants to saddle 2", "its_parts_by_ωB97M-V_kJ_per_mol": {"energy_in_a_vacuum": -99.7, "the_continuum": 65.5, "zero_point_energy": 12.6, "thermal_enthalpy": -3.0, "minus_T_times_entropy": 64.7}, "the_same_rise_by_the_structures'_B3LYP-D4_kJ_per_mol": 41.6}, "rates": [{"celsius": 25, "barrier_by_ωB97M-V_kJ_per_mol": 40.0, "log10_of_the_rate_per_second_with_1_mol_per_L_of_etchant": {"ωB97M-V": 5.8, "PBE0-D3(BJ)": 4.9, "r²SCAN-D4": 6.3, "LC-ωPBE-D3(BJ)": 2.4, "ωB97M-V in C-PCM": 6.1}, "log10_of_the_dilute_rate_constant_from_the_separate_reactants_by_ωB97M-V_L_per_mol_s": 5.8}, {"celsius": 80, "barrier_by_ωB97M-V_kJ_per_mol": 51.4, "log10_of_the_rate_per_second_with_1_mol_per_L_of_etchant": {"ωB97M-V": 5.3, "PBE0-D3(BJ)": 4.5, "r²SCAN-D4": 5.6, "LC-ωPBE-D3(BJ)": 2.4, "ωB97M-V in C-PCM": 5.5}}], "net_reaction": {"about": "That bond's reaction with the neutral reagent, between separate molecules in the continuum with no explicit water, each at 1 mol/L but for water, which is pure. The path's own products may differ from these, as by taking up water. Against eight measured equilibria, ωB97M-V's net reactions are 28 kJ/mol (109%) too favourable for the four in which HF replaces a borate's OH, and 6 (47%) off on average for the rest.", "smiles": "OCl + O[Si](O)([GeH3])[GeH3] >> Cl + O[Si](O)([GeH3])[O][GeH3]", "free_energy_at_25_C_kJ_per_mol": {"ωB97M-V": -385.3, "PBE0-D3(BJ)": -365.8, "r²SCAN-D4": -380.2, "LC-ωPBE-D3(BJ)": -382.6, "CCSD(T)": -386.3, "ωB97M-V in C-PCM": -385.3}, "energy_without_thermal_terms_by_ωB97M-V_kJ_per_mol": -390.2}, "starts_in_the_search": 7907, "doubts": ["Some of these results are doubtful; see the notes after them."], "series": ["Si–GeH₃, with OH or GeH₃ on the centre, in which what changes is the number of GeH₃ groups on the centre", "Si(GeH₃)–GeH₃, with H or OH on the centre, in which what changes is the number of OH groups on the centre", "Si(GeH₃)–GeH₃, with OH or F on the centre, in which what changes is the number of F groups on the centre", "M(OH)₂ with two M′H₃ groups, one of which leaves, in which what changes is the elements M and M′", "Si(GeH₃)(OH)₂–GeH₃ with each etchant"], "structures_ang": {"the separate cluster": ["O -1.335 -1.035 1.150", "Si -0.541 0.064 0.185", "O -1.574 1.255 -0.349", "Ge 1.015 1.164 1.622", "Ge 0.428 -1.064 -1.697", "H -1.884 -1.717 0.731", "H -2.167 1.060 -1.092", "H 0.290 1.842 2.804", "H 2.030 0.153 2.190", "H 1.793 2.245 0.845", "H 1.190 -0.071 -2.600", "H 1.421 -2.152 -1.238", "H -0.665 -1.744 -2.552"], "the reactants' complex": ["O -2.208 -1.136 -0.181", "Si -0.940 -0.650 0.769", "O 0.490 -1.266 0.210", "Ge -1.305 -1.530 2.959", "Ge -0.810 1.751 0.739", "O 0.948 -0.387 -2.171", "Cl 1.828 -1.495 -3.113", "O -1.643 -0.384 -2.717", "O 2.497 1.589 -1.276", "O 2.877 0.056 1.063", "H -2.130 -0.866 -1.137", "H 0.728 -0.976 -0.741", "H -0.144 -1.142 3.900", "H -2.609 -0.973 3.568", "H -1.408 -3.071 2.940", "H -0.516 2.290 -0.681", "H 0.308 2.277 1.667", "H -2.134 2.399 1.207", "H -1.899 0.531 -2.904", "H -0.646 -0.360 -2.606", "H 1.878 2.301 -1.053", "H 1.919 0.872 -1.666", "H 2.082 -0.498 0.929", "H 2.838 0.669 0.295"], "saddle 1": ["O -3.032 -0.455 0.780", "Si -1.472 -0.254 0.141", "O -1.676 1.111 -0.771", "Ge -0.154 0.002 2.129", "Ge -1.388 -2.356 -1.009", "O 0.921 -0.140 -0.765", "Cl 1.092 -0.274 -2.456", "O 2.454 -2.032 0.318", "O 0.119 3.122 -1.287", "O 2.395 1.984 -0.299", "H -3.388 0.296 1.281", "H -0.922 1.718 -0.968", "H 1.205 0.719 2.003", "H 0.121 -1.384 2.761", "H -0.981 0.794 3.177", "H -1.742 -2.216 -2.509", "H -0.032 -3.085 -0.924", "H -2.444 -3.322 -0.411", "H 1.913 -2.835 0.301", "H 1.866 -1.335 -0.095", "H -0.184 3.866 -0.746", "H 0.987 2.852 -0.893", "H 2.475 2.094 0.660", "H 1.869 1.131 -0.415"], "intermediate 1": ["O -1.501 -2.153 0.849", "Si -0.233 -1.009 0.434", "O 0.165 -0.616 2.040", "Ge 0.986 -2.782 -0.646", "Ge -1.814 0.382 -0.784", "O 0.980 0.315 -0.142", "Cl 2.662 0.187 0.317", "O 1.194 0.662 -2.913", "O 0.665 3.028 0.325", "O 0.013 2.032 2.901", "H -2.264 -1.784 1.320", "H -0.274 -1.196 2.680", "H 2.048 -2.334 -1.678", "H 0.029 -3.734 -1.409", "H 1.734 -3.686 0.371", "H -3.043 0.631 0.131", "H -2.352 -0.421 -1.997", "H -1.393 1.763 -1.339", "H 1.103 0.531 -1.944", "H 0.408 1.173 -3.155", "H -0.125 3.335 -0.145", "H 0.734 2.076 0.082", "H 0.068 1.088 2.631", "H 0.209 2.513 2.070"], "saddle 2": ["O 3.031 1.170 0.098", "Si 1.627 0.208 -0.278", "O 2.570 -1.187 -0.200", "Ge 1.254 1.160 -2.459", "Ge 0.469 1.129 1.701", "O 0.037 -0.739 -0.260", "Cl -0.237 -2.027 -1.525", "O -2.388 0.617 -0.664", "O -0.960 -2.287 1.841", "O -3.528 -1.379 1.003", "H 2.873 2.125 0.071", "H 2.078 -2.014 -0.304", "H -0.160 0.956 -3.059", "H 1.484 2.695 -2.433", "H 2.252 0.622 -3.519", "H 1.258 0.653 2.949", "H -1.023 0.859 1.993", "H 0.633 2.672 1.644", "H -1.496 0.214 -0.569", "H -2.593 0.549 -1.608", "H -0.738 -1.851 2.677", "H -0.526 -1.732 1.153", "H -2.687 -1.745 1.353", "H -3.230 -0.668 0.395"], "the products' complex": ["O 1.650 0.094 -1.039", "Si 0.259 0.966 -1.094", "O -0.812 0.360 -2.184", "Ge 0.807 3.184 -1.753", "Ge 0.088 1.469 2.047", "O -0.474 0.943 0.384", "Cl -1.496 -2.658 -1.997", "O 0.091 -2.350 2.117", "O -2.102 -1.308 0.823", "O 1.244 -2.481 -0.400", "H 1.567 -0.869 -0.783", "H -1.041 -0.604 -2.156", "H -0.448 4.081 -1.774", "H 1.815 3.816 -0.770", "H 1.438 3.223 -3.162", "H 0.182 3.001 2.004", "H 1.448 0.803 2.297", "H -1.014 0.960 2.980", "H -0.110 -3.213 2.508", "H -0.768 -2.026 1.746", "H -2.034 -1.793 -0.029", "H -1.638 -0.460 0.644", "H 0.439 -2.652 -0.938", "H 0.909 -2.486 0.530"]}, "notes_on_the_results": {"doubts": ["For saddle 1: the surface is so flat that the vibrations don't confirm it as a saddle."]}, "run_times": ["search by a learned potential (OrbMol-v2) plus a model of solvation (24 atoms): 799 s on 32 vCPUs (AMD EPYC).", "convergence of saddles, with the descents to their ends, by B3LYP-D4 in C-PCM water, in PySCF, 3 runs (24 atoms): 683 to 1,072 s each on 8 vCPUs (AMD EPYC).", "relaxation of the lowest candidates by B3LYP-D4 in C-PCM water, in PySCF, 3 runs (24 atoms): 443 to 631 s each on 8 vCPUs (AMD EPYC).", "vibrations by B3LYP-D4 in C-PCM water, in PySCF, 7 runs (13 to 24 atoms): 135 to 1,152 s each on 16 vCPUs (AMD EPYC, Intel Xeon).", "def2-TZVPD single points in PySCF, in four functionals in SMD water, and in ωB97M-V also in C-PCM and a vacuum, 11 runs (2 to 24 atoms): 9 to 1,160 s each on 4 vCPUs (AMD EPYC, Intel Xeon).", "search by a learned potential (OrbMol-v2) plus a model of solvation, 3 runs (11 to 14 atoms): 92 to 164 s each on 16 vCPUs (AMD EPYC, Intel Xeon).", "relaxation of the lowest candidates by B3LYP-D4 in C-PCM water, in PySCF, 5 runs (2 to 14 atoms): 16 to 197 s each on 4 vCPUs (AMD EPYC, Intel Xeon).", "vibrations by B3LYP-D4 in C-PCM water, in PySCF, 3 runs (2 to 11 atoms): 7 to 135 s each on 4 vCPUs (AMD EPYC).", "search by a learned potential (OrbMol-v2) plus a model of solvation, 2 runs (2 to 3 atoms): 9 to 51 s each on 4 vCPUs (AMD EPYC)."]}